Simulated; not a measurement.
{"formula": "YSb2", "space_group": "Pnma", "property": "plasma frequency and Fermi velocity", "method": {"name": "r²SCAN+rVV10", "program": "The DFT code and BoltzTraP2 26.3.1", "known_error": "In our tests on 28 metals, its plasma frequencies missed the measured ones by 13% in the median and were mostly too high, most of all in the magnets Fe and FeSn, at 1.7 and 2.6 times the measured."}, "notes": ["BoltzTraP2 interpolated the bands from 294 irreducible k-points. The sums over the Fermi surface are at 300 K, without spin–orbit coupling. The plasma frequency is Drude's, unscreened. All electrons are taken to have one mean free path λ, which isn't calculated. Correlations that make electrons heavier are left out."], "structure": {"cell": {"a": 7.545, "b": 4.098, "c": 10.587}, "sites": [["Y", "4c", 0.2199, 0.25, 0.1518], ["Sb", "4c", 0.1031, 0.25, 0.84], ["Sb", "4c", 0.1283, 0.25, 0.4482]], "relaxed_in": "r²SCAN+rVV10", "starting_structure": "a calculated one from the Alexandria database"}, "values": {"plasma_frequency_eV": 3.23, "rms_fermi_velocity_1e5_m_per_s": 4.45, "resistivity_times_mean_free_path_1e-16_ohm_m2": 22.6, "lowest_plasma_frequency_eV": 2.01, "highest_plasma_frequency_eV": 4.1, "resistivity_times_mean_free_path_along_best_axis_1e-16_ohm_m2": 15.5, "resistivity_times_mean_free_path_along_worst_axis_1e-16_ohm_m2": 59.5}, "ground_state": {"method": "r²SCAN+rVV10", "program": "dft", "energy_above_hull_meV_per_atom": 59, "magnetic_order": "none"}, "notes_on_the_results": {"notes": ["The plasma frequency is 4.10 eV along b, 3.23 along a and 2.01 along c, with a root mean square of 3.23. On their own k-mesh, these sums have 0.55 states per eV and atom at the Fermi level.", "The resistivity times λ is 15.5 × 10⁻¹⁶ Ω m² along b, 19.5 along a and 59.5 along c, with a harmonic mean of 22.6.", "The remaining notes are on the crystal's structure and ground state.", "Another structure of this formula, one built by analogy with a form of TbSb₂, in space group Cmce, lies 13 meV per atom below the crystal."]}, "run_times": {"this_property": ["r²SCAN+rVV10 single point with band energies, 5 runs (12 atoms, 144 k-points): from 10 s (bands at 54 k-points) to 76 s (bands at 320 k-points) on 16 vCPUs (Intel Xeon), summing to 2.9 min.", "BoltzTraP2, band interpolation and Boltzmann transport, 3 runs (12 atoms, 6 bands): from 3 s (54 irreducible k-points) to 3 s (294 irreducible k-points) on 4 vCPUs (Intel Xeon), summing to 9 s.", "Together these used 47 vCPU-minutes."]}}